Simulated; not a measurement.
{"formula": "MgS", "space_group": "Fm-3m", "property": "elastic stiffness", "method": {"name": "r²SCAN, from the stresses under strains of about 1% with the atoms relaxed, at 0 K", "program": "dft", "known_error": "In our tests of r²SCAN on semiconductors and insulators without moments, the bulk modulus was typically 6% from the measured one (167 crystals), and the shear modulus 4%, mostly too high (57)."}, "notes": ["The constants are the independent ones, in Voigt's notation.", "The first three moduli are a polycrystal's, as Hill's means of Reuss's and Voigt's bounds, and they give the sound speeds and the Debye temperature. The hydrostatic bulk modulus is a single crystal's, in the limit of zero pressure. The minimum conductivity is Cahill's estimate of what vibrations alone would carry in the same solid fully disordered, at high temperature, and isn't the crystal's.", "An elastically stable crystal can still have unstable vibrations.", "The remaining notes are on the crystal's structure and ground state.", "The gap in r²SCAN is typically 20 to 30% too narrow, by our tests."], "caution": "The crystal's structure or ground state is in some doubt; see the notes after the results.", "values": {"bulk_modulus_GPa": 79.7, "shear_modulus_GPa": 57.5, "young_modulus_GPa": 139, "poisson_ratio": 0.21, "elastically_stable": true, "elastic_constants_GPa": {"C11": 151, "C12": 44.0, "C44": 60.2}, "density_g_per_cm3": 2.66, "hydrostatic_bulk_modulus_GPa": 79.7, "bulk_modulus_bounds_GPa": [79.7, 79.7], "shear_modulus_bounds_GPa": [57.4, 57.6], "universal_anisotropy_index": 0.01, "bulk_over_shear_modulus": 1.39, "young_moduli_along_x_y_z_GPa": [131, 131, 131], "linear_compressibilities_along_x_y_z_per_TPa": [4.18, 4.18, 4.18], "longitudinal_sound_speed_km_per_s": 7.67, "transverse_sound_speed_km_per_s": 4.65, "mean_sound_speed_km_per_s": 5.14, "debye_temperature_K": 588, "minimum_lattice_thermal_conductivity_W_per_m_K": 1.4}, "measured": ["The measured bulk modulus is 78.9 ± 3.7 GPa (quoted by Gökoğlu et al., Computational Materials Science, 2009).", "Crystals usually soften as they warm, so a modulus that is measured at room temperature tends to lie below the true one at 0 K.", "Measured: bulk modulus 78.9 GPa.", "Measured: density 2.68 g/cm³ (cubic, 298 K).", "Measured: density 2.68 g/cm³ (cubic, theoretical density)."], "structure": {"cell": {"a": 5.204}, "sites": [["Mg", "4a", 0, 0, 0], ["S", "4b", 0.5, 0.5, 0.5]], "relaxed_in": "r²SCAN", "starting_structure": "a measured one from the Crystallography Open Database"}, "ground_state": {"method": "r²SCAN", "program": "dft", "energy_above_hull_meV_per_atom": 0, "magnetic_order": "none"}, "notes_on_the_results": {"notes": ["The remaining notes are on the crystal's structure and ground state.", "Learned potentials relaxed some other structures of this formula and put them higher, and DFT didn't calculate them, so one may still be lower."]}, "run_times": {"this_property": ["r²SCAN relaxation in a fixed cell for the elastic constants, 2 runs (2 atoms, 8×8×8 k-mesh, 1 step): 2 s each on 4 vCPUs (Intel Xeon)."]}}